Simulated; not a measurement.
{"formula": "Pd0.5Zn0.5Cu", "space_group": "Pm-3m", "property": "random alloy", "of": {"alloy": "Pd1-xZnxCu", "x": 0.5}, "method": {"name": "r²SCAN on a special quasirandom cell of 60 atoms, at 0 K and without the entropy of mixing", "program": "The DFT code, and icet 4.0 for the arrangement", "known_error": "We have no test on such alloys, and in our tests on eight alloys of two metals, the mixing energy missed the measured or fitted one by 17 meV per atom on average, and by 48 in Cu–Au."}, "notes": ["Neither end member was found to have moments, and the cell was calculated without spin.", "The distances are means over each shared site's 8 nearest atoms in the structure that is given, and leave out any bond that the cell has formed since.", "The formation energy is relative to fcc Pd (ferromagnetic in r²SCAN, unlike the real metal; the moments lower it by about 10 meV per atom), hcp Zn and fcc Cu."], "caution": "Some of these results are doubtful; see the notes after them.", "structure": {"cell": {"a": 2.97}, "sites": [[{"Pd": 0.5, "Zn": 0.5}, "1a", 0, 0, 0], ["Cu", "1b", 0.5, 0.5, 0.5]], "relaxed_in": "r²SCAN", "starting_structure": "one between the relaxed PdCu and CuZn, both begun in the structure of PdCu, which is a measured one from the Crystallography Open Database"}, "values": {"mixing_energy_meV_per_atom": -72.1, "interaction_parameter_eV_per_shared_site": -0.577, "formation_energy_eV_per_atom": -0.188, "density_g_per_cm3": 9.66, "volume_Å3_per_atom": 12.84, "volume_above_vegards_law_percent": 2.1, "mean_lengths_of_the_given_structures_bonds_Å": {"Pd–Cu": 2.64, "Zn–Cu": 2.62}}, "ground_state": {"method": "r²SCAN", "program": "dft", "energy_above_hull_meV_per_atom": 110}, "notes_on_the_results": {"notes": ["The cell didn't keep the structure that is given, since its atoms lie 0.38 Å (rms) from their sites and it was strained by 12%, so its values are those of a distorted form.", "Among measured and predicted phases the hull is of PdZn (P4/mmm) and Cu, and lies 182 meV per atom below the end members in this structure, from which the mixing energy is taken.", "The mixing energy takes the end members on the cell's own k-points, and would be −72.8 meV per atom with them on their usual meshes. In our tests on small cells of metals, the k-points left errors of up to 4 meV per atom in the mixing energy.", "The structure is the supercell's average, in PdCu's symmetry, and the atoms lie up to 0.44 Å from its sites. A learned potential took the relaxation's first steps, and DFT finished it.", "Another structure of this formula, one built by analogy in space group P4/mmm, lies 86 meV per atom below the crystal. That structure has a formation energy of −0.274 eV per atom and 12.8 Å³ per atom, and is listed with 4 atoms in its primitive cell. On its own mesh of k-points, that structure's gap is zero in r²SCAN."]}, "run_times": {"this_property": ["r²SCAN single point, 10 runs (2 atoms): from 1 s (2,048 k-points, light settings) to 40 s (3,600 k-points) on 4 vCPUs, summing to 1.7 min.", "r²SCAN single point (60 atoms, 120 k-points): 21 min on 16 vCPUs (AMD EPYC).", "r²SCAN relaxation, 4 runs (2 atoms): from 5 s (3,456 k-points, 3 steps) to 22 s (8,788 k-points, 4 steps) on 4 vCPUs (Intel Xeon), summing to 46 s.", "r²SCAN relaxation (60 atoms, 60 k-points, 5 steps): 32 min on 16 vCPUs (AMD EPYC).", "r²SCAN single point with band energies, 2 runs (2 atoms, bands at 288 k-points): 3 s (13×13×13 k-mesh) and 4 s (2,048 k-points) on 4 vCPUs (Intel Xeon).", "The learned potential PET-MAD, first guess at the structure, which DFT may not use (2 atoms): 13 s on 4 vCPUs (AMD EPYC).", "The learned potential PET-MAD, relaxations of the shaken end members, with the choice of their supercell (60 atoms): 32 s on 4 vCPUs (AMD EPYC).", "icet and the learned potential PET-MAD, search for a special quasirandom structure, and its relaxation to start DFT from (60 atoms): 79 s on 4 vCPUs (AMD EPYC).", "Together these used 14 vCPU-hours.", "Its runs, timed or not, include those on its pure end members."]}}